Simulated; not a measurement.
{"formula": "Rh3Bi12Cl2", "space_group": "Fddd", "property": "relaxed structure and formation energy", "method": {"name": "r²SCAN+rVV10", "program": "dft"}, "notes": ["The values with spin–orbit coupling rest on a further run, with no atom moved. All the others leave it out. In our tests on four compounds of Pb, formation energies lay 0.12 eV per atom below measured enthalpies on average without the coupling, and 0.03 below with it.", "The hull is built from a list of measured and predicted phases of these elements, in the same method. Most of those were relaxed by a learned potential and then loosely by DFT, which in a few left the potential's cell as it was.", "In our tests the cohesive energies of 22 transition metals missed by 0.4 eV per atom on average, and a compound carries its elements' errors in proportion.", "Without spin–orbit coupling, which lowers free atoms of Tl, Pb, Bi and Po, the cohesive energy is too high.", "The states at the Fermi level are averaged over about 0.1 eV.", "A label such as Rh1 counts that element's sites, in the structure's order.", "The formation energy is relative to fcc Rh, rhombohedral Bi and Cl₂ molecules.", "Our list of phases has no other structure of this formula, so none was compared."], "values": {"formation_energy_eV_per_atom": -0.332, "energy_above_hull_meV_per_atom": 0, "cohesive_energy_eV_per_atom": 3.31, "band_gap_eV": 0.0, "states_at_fermi_level_per_eV_per_atom": 0.08, "unenhanced_sommerfeld_coefficient_mJ_per_K2_per_mol_of_atoms": 0.2, "density_g_per_cm3": 10.06, "volume_Å3_per_atom": 28.02, "magnetic_order": "none", "formation_energy_with_spin_orbit_eV_per_atom": -0.281, "band_gap_with_spin_orbit_eV": 0.0, "states_at_fermi_level_with_spin_orbit_per_eV_per_atom": 0.14, "dimensions_of_bonding": 3, "is_polar": false, "nearest_neighbours_Å": {"Rh–Bi": 2.81, "Bi–Cl": 3.31}, "neighbours": {"Rh1": "8 Bi (4 at 2.81 and 4 at 2.85 Å) [square antiprism]", "Rh2": "8 Bi at 2.82 to 2.91 Å [cube]", "Bi1": "2 Rh at 2.85 and 2.91 Å, 4 Bi at 3.17 to 3.48 Å and 2 Cl at 3.31 and 3.46 Å", "Bi2": "2 Rh at 2.82 and 2.83 Å (107° apart), 5 Bi at 3.16 to 3.48 Å and 1 Cl at 3.57 Å", "Bi3": "2 Rh at 2.81 and 2.84 Å (108° apart), 3 Bi (1 at 3.16, 1 at 3.21 and 1 at 3.24 Å) and 1 Cl at 3.45 Å", "Cl": "8 Bi at 3.31 to 3.57 Å"}, "lowest_mixture_of_other_formulas": [{"formula": "RhBi2", "space_group": "P2_1/c", "share_of_atoms": 0.529, "formation_energy_eV_per_atom": -0.232, "structure_is_from": "the Materials Project"}, {"formula": "Bi", "share_of_atoms": 0.314}, {"formula": "BiCl3", "space_group": "Cmc2_1", "share_of_atoms": 0.157, "formation_energy_eV_per_atom": -1.23, "structure_is_from": "our own calculations"}], "energy_above_that_mixture_meV_per_atom": -16}, "structure": {"origin_choice": 2, "cell": {"a": 7.197, "b": 16.649, "c": 31.804}, "sites": [["Rh", "8a", 0.125, 0.125, 0.125], ["Rh", "16c", 0, 0, 0], ["Bi", "32h", 0.003, 0.253, 0.0726], ["Bi", "32h", 0.0839, 0.3364, 0.5131], ["Bi", "32h", 0.0868, 0.322, 0.9278], ["Cl", "16f", 0.125, 0.4161, 0.125]], "relaxed_in": "r²SCAN+rVV10", "before_relaxation": {"source": "a calculated one from the Materials Project", "space_group": "Fddd", "origin_choice": 2, "cell": {"a": 7.371, "b": 16.783, "c": 32.172}, "sites": [["Rh", "8a", 0.125, 0.125, 0.125], ["Rh", "16c", 0, 0, 0], ["Bi", "32h", 0.0033, 0.2526, 0.0724], ["Bi", "32h", 0.0812, 0.3363, 0.5132], ["Bi", "32h", 0.0895, 0.3216, 0.9278], ["Cl", "16f", 0.125, 0.4157, 0.125]]}}, "notes_on_the_results": {"notes": ["DFT reaches this structure both by itself and after a learned potential has taken the relaxation's first steps. No distortion of lower symmetry was looked for, except any that an order of spins or orbitals brings, so the crystal may be unstable against one.", "The relaxed crystal is itself among the listed phases, one from the Materials Project, and the Materials Project or the COD lists a sample in its space group.", "No moments survive from a start with parallel spins."], "on_the_method": {"known_error": "On compounds with a large volume per atom in our tests, it missed measured formation enthalpies by 0.06 eV per atom and volumes by 1.7% on average. Its competing phases and elements may have used any of our builds. Put on one zero, their energies agreed within 0.13 meV per atom in nine of ten, but about one magnetic run in fifty ended in another state."}}, "run_times": {"relaxation_and_ground_state": ["The learned potential PET-MAD, first guess at the structure, which DFT may not use (34 atoms): 15 s on 4 vCPUs (AMD EPYC).", "r²SCAN+rVV10 single point, 4 runs (34 atoms): from 27 s (48 k-points, light settings) to 47 s (48 k-points, spin-polarised, light settings) on 16 vCPUs, summing to 2.3 min.", "r²SCAN+rVV10 relaxation, 4 runs (34 atoms): from 23 s (20 k-points, 5 steps) to 91 s (48 k-points, 8 steps) on 16 vCPUs, summing to 3.5 min.", "r²SCAN+rVV10 single point with band energies (34 atoms, 48 k-points, bands at 74 k-points): 51 s on 16 vCPUs (Intel Xeon).", "r²SCAN+rVV10 single point with density of states (34 atoms, 30 k-points, 240-point k-mesh for the density of states): 28 s on 16 vCPUs (AMD EPYC).", "r²SCAN+rVV10+SOC single point with density of states (34 atoms, 30 k-points, 240-point k-mesh for the density of states): 4.5 min on 16 vCPUs (Intel Xeon).", "Together these used 3.1 vCPU-hours."]}}